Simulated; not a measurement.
{"formula": "RbTlRhCl6", "space_group": "P312", "property": "magnetic ground state among collinear orders", "method": {"name": "r²SCAN+rVV10", "program": "dft", "known_error": "On insulators without a U in our tests, it told rightly whether a magnet has a net moment or is an antiferromagnet in 124 of 135, missed measured ordered moments by 0.4 μB on average, and gave an order to 9 of 22 that really have none. Its competing phases and elements may have used any of our builds. Put on one zero, their energies agreed within 0.13 meV per atom in nine of ten, but about one magnetic run in fifty ended in another state."}, "notes": ["The moments are spins alone, and a site's is that within a sphere whose radius is about 0.4 of its atom's shortest bond.", "The values with spin–orbit coupling rest on a further run, with no atom moved and the spins started along c. All the others leave it out."], "caution": "Some of these results are doubtful; see the notes after them.", "values": {"magnetic_order": "antiferromagnetic", "kind_of_order_is_decided_in_this_method": true, "net_moment_μB_per_formula_unit": 0.0, "site_moments_μB": {"Tl": [0.23, -0.23], "Rh": [0.13, -0.13], "Cl": [0.07, -0.07]}, "with_spin_orbit": {"sizes_of_spin_moments_μB": {"Tl": 0.23}}, "without_it_on_the_same_k_points": {"sizes_of_spin_moments_μB": {"Tl": 0.23}}, "list_of_orders": [{"order": "the ground state's order (spins opposed in all of the Tl–Tl pairs at 6.69 Å and none at 6.90 Å)", "energy_meV_per_magnetic_atom": -2.5}, {"order": "parallel spins", "energy_meV_per_magnetic_atom": 0}, {"order": "spins opposed in none of the Tl–Tl pairs at 6.69 Å and 2/3 at 6.90 Å", "energy_meV_per_magnetic_atom": 0.9}, {"order": "spins opposed in all of the Tl–Tl pairs at 6.69 Å and 2/3 at 6.90 Å", "energy_meV_per_magnetic_atom": 0.9}]}, "structure": {"cell": {"a": 6.903, "c": 6.695}, "sites": [["Rb", "1a", 0, 0, 0], ["Tl", "1d", "1/3", "2/3", 0.5], ["Rh", "1f", "2/3", "1/3", 0.5], ["Cl", "6l", 0.3938, 0.0575, 0.705]], "relaxed_in": "r²SCAN+rVV10", "starting_structure": "a calculated one from the Alexandria database"}, "ground_state": {"method": "r²SCAN+rVV10", "program": "dft", "energy_above_hull_meV_per_atom": 107}, "notes_on_the_results": {"notes": ["By their coarse meshes of k-points, the list's energies can be several meV off.", "Spins are opposed in all of the Rh–Rh pairs at 6.69 Å and in none at 6.90 Å. The spins form alternating (001) layers, 6.7 Å apart. With its spins parallel, the net moment is 1.00 μB per formula unit, which counts the spin outside the spheres too.", "This is the lowest state found from five collinear starts. The list's distances and energies, per Rh, are from rougher runs with fewer k-points, on the structure relaxed from parallel spins. With the full k-points, and relaxed only where that promised a gain, this state lies 2.5 meV per Rh below parallel spins. Relaxing this order promised next to no gain, so its structure is the one to which the parallel start relaxed. The list leaves out the state without moments, which lies at +70.", "In r²SCAN+rVV10, a gap as narrow as this crystal's is often half the real one, or less."]}}